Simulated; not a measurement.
{"formula": "V3Mo3Ge2", "space_group": "R32", "property": "electric field gradients and quadrupole couplings", "method": {"name": "r²SCAN", "program": "dft", "known_error": "In our tests on 74 crystals, 83 quadrupole couplings of various elements lay typically 10% from the measured ones, and within 25% four times in five, though small ones can be far off."}, "notes": ["The gradients are for atoms at rest. Vzz is the tensor's principal value of largest size. A coupling is the size of eQVzz/h, for the isotope's tabulated quadrupole moment Q (Stone, IAEA, INDC(NDS)-0833, 2021)."], "caution": "Some of these results are doubtful; see the notes after them.", "structure": {"cell": {"a": 6.833, "c": 8.354}, "sites": [["V", "9d", 0.2529, 0, 0], ["Mo", "9e", 0.7519, 0, 0.5], ["Ge", "6c", 0, 0, 0.2416]], "relaxed_in": "r²SCAN", "starting_structure": "a calculated one, made by putting other elements into a structure from the Materials Project or the Crystallography Open Database and relaxing it with the learned potential PET-OMat"}, "values": {"sites": {"V": {"Vzz_1e21_V_per_m2": -0.76, "asymmetry": 0.71, "Vzz_axis": "at 41° to its shortest bond (to Mo)", "isotope": "51V", "quadrupole_coupling_size_MHz": 0.957, "highest_NQR_line_MHz": 0.194}, "Mo": {"Vzz_1e21_V_per_m2": 7.54, "asymmetry": 0.05, "isotope": "95Mo", "quadrupole_coupling_size_MHz": 4.01, "highest_NQR_line_MHz": 1.2}, "Ge": {"Vzz_1e21_V_per_m2": 0.32, "asymmetry": 0.0, "isotope": "73Ge", "quadrupole_coupling_size_MHz": 1.52, "highest_NQR_line_MHz": 0.253}}}, "ground_state": {"method": "r²SCAN", "program": "dft", "energy_above_hull_meV_per_atom": 0, "magnetic_order": "none"}, "notes_on_the_results": {"notes": ["By Löwdin's projections, V's d orbitals hold 3.99 electrons, and dxy + dx²−y² − (dxz + dyz)/2 − dz² is −0.04, with z along the axis of Vzz. These counts move charge from anions to cations, so they compare only between sites with like neighbours, and to about 0.03 electron. A positive imbalance makes Vzz more positive, but uneven p orbitals, which aren't counted, often outweigh it.", "At Mo and Ge, a coarser mesh of k-points may change the gradient by up to a quarter, or by 0.04 × 10²¹ V/m² where it is small."]}, "run_times": {"this_property": ["r²SCAN single point with electric field gradients, 2 runs (8 atoms): 15 s (2,048 k-points) and 21 s (3,456 k-points) on 16 vCPUs (AMD EPYC).", "r²SCAN single point (8 atoms, 864 k-points): 32 s on 4 vCPUs (AMD EPYC).", "Together these used 12 vCPU-minutes."]}}